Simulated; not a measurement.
{"formula": "BaZnAm2O5", "space_group": "I4/mcm", "property": "magnetic ground state among collinear orders", "method": {"name": "r²SCAN", "program": "dft", "known_error": "On compounds of Ce, Yb and the actinides in our tests, it told rightly whether a magnet has a net moment or is an antiferromagnet in 29 of 41, and gave moments to 30 of 43 that have no magnetic order."}, "notes": ["The moments are spins alone, and a site's is that within a sphere whose radius is about 0.4 of its atom's shortest bond.", "A label such as O1 counts that element's sites, in the structure's order.", "The values with spin–orbit coupling rest on a further run, with no atom moved and the spins started along c. All the others leave it out.", "Nearly all the compounds of Am from which the hull is built are copies of like elements' compounds, so a missing competing phase is likelier than usual.", "A partly filled 5f shell has several states in r²SCAN, and a calculation can end in one that is up to 0.1 eV per atom above the lowest, with another gap and another ranking of the magnetic orders. In our tests against measurement, r²SCAN bound trivalent americium too weakly, by about 0.8 eV for each Am atom, and tetravalent by 0.4. So it can make americium divalent where it really isn't.", "The moments on americium are the spins alone, without the orbital moment. In trivalent americium, the usual kind, the orbital moment cancels the spin, so americium may really have no moment.", "r²SCAN puts the filled 5f levels of americium too high and the empty ones too low, so the real gap may be much wider than r²SCAN's, as it was by 1.5 to 2 eV in our tests of three dioxides.", "With spin–orbit coupling a gap in r²SCAN is usually too narrow, so it needn't be nearer the real one than the gap without."], "caution": "Some of these results are doubtful; see the notes after them.", "values": {"magnetic_order": "ferromagnetic", "kind_of_order_is_decided_in_this_method": true, "net_moment_μB_per_formula_unit": 12.0, "magnetisation_T": 1.07, "site_moments_μB": {"Am": 5.35, "O1": -0.06}, "with_spin_orbit": {"sizes_of_spin_moments_μB": {"Am": 5.16}, "net_spin_moment_μB_per_formula_unit": 11.66}, "without_it_on_the_same_k_points": {"sizes_of_spin_moments_μB": {"Am": 5.35}, "net_spin_moment_μB_per_formula_unit": 12.0}, "list_of_orders_from_another_structure_or_filling": [{"order": "parallel spins", "energy_meV_per_magnetic_atom": 0}, {"order": "spins opposed in none of the Am–Am pairs at 3.33 Å, none at 3.49 Å, none at 4.94 Å and all at 5.99 Å", "energy_meV_per_magnetic_atom": 1.0}, {"order": "spins opposed in all of the Am–Am pairs at 3.33 Å, half at 3.49 Å, all at 4.94 Å and none at 5.99 Å", "energy_meV_per_magnetic_atom": 3.1}, {"order": "spins opposed in all of the Am–Am pairs at 3.33 Å, half at 3.49 Å, all at 4.94 Å and all at 5.99 Å", "energy_meV_per_magnetic_atom": 3.6}]}, "structure": {"cell": {"a": 6.703, "c": 11.627}, "sites": [["Ba", "4a", 0, 0, 0.25], ["Zn", "4b", 0, 0.5, 0.25], ["Am", "8h", 0.1757, 0.6757, 0], ["O", "4c", 0, 0, 0], ["O", "16l", 0.1471, 0.6471, 0.3675]], "relaxed_in": "r²SCAN", "starting_structure": "a guess, made by putting other elements into another crystal's structure, with its cell estimated from like compounds, by learned potentials and a fit to DFT's volumes"}, "ground_state": {"method": "r²SCAN", "program": "dft", "energy_above_hull_meV_per_atom": 31}, "notes_on_the_results": {"notes": ["By their coarse meshes of k-points, the list's energies can be several meV off.", "The runs in the list of orders had another structure, spin state or filling of the orbitals than the ground state, so their energies don't measure the coupling of its spins.", "Another structure of this formula, one built by analogy with a form of BaSm₂ZnO₅, in space group Pnma, lies 13 meV per atom below the crystal.", "The pairs that O bridges at over 140° are Am–O–Am at 4.94 Å (180°).", "This is the lowest state found from ten collinear starts. The list's distances and energies, per Am, are from rougher runs with fewer k-points, on the structure to which parallel spins first relaxed. With the two compared states relaxed and with the full k-points, the best other state (spins opposed in half of the pairs at 3.33 Å, half at 3.49 Å, half at 4.94 Å and half at 5.99 Å) lies 10.2 meV per Am higher. The gap depends on the magnetic order: on the k-points of the final runs in r²SCAN, an order with opposed spins at +10.2 meV per Am has a gap about 0.3 eV wider than the given order's. The list leaves out further states, from +12.5 up.", "Parallel spins gain 23 meV per Am by a distortion that changes the crystal's symmetry, to which an opposed order led. Much of that gain may come from another filling of the f orbitals, and not from the atoms' moves.", "A distortion to a lower symmetry shifts atoms by up to 0.06 Å, which is averaged out in the structure that is given. Before that averaging, Am has 8 O at 2.28 to 2.72 Å.", "Another order, which lay 1.0 meV per Am above parallel spins in the rougher runs, has no final run on this state's structure. So their lead may be smaller."]}}